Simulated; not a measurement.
{"formula": "Ac4NiGa3O12", "space_group": "I4/mmm", "property": "refractive index and optical absorption", "method": {"name": "r²SCAN+U by independent particles, moved to HSE06's gap, without excitons, local fields, phonons or spin–orbit coupling", "program": "dft", "known_error": "We have no test on magnets, and in our tests on 54 other crystals with direct gaps over 1.2 eV, it missed the refractive index measured below the gap by 3% on average."}, "notes": ["HSE06 can hold up moments and open a false gap in a compound that is really a metal, as many with one d electron or a mixed valence are.", "The onsets share the error of HSE06's gap. In our tests on 44 magnetic insulators of 3d metals, HSE06 missed the measured gap, mostly an edge of absorption, by 0.7 eV on average, and was usually too wide.", "The remaining notes are on the crystal's structure and ground state.", "In our tests on oxides, the gap in r²SCAN with a U missed measured ones by 0.5 eV on average, and was about as often too wide as too narrow.", "r²SCAN+U can choose the wrong magnetic order, or give one to a crystal that really has none.", "With a U, an order of the d orbitals can distort a crystal far more than it really does."], "caution": "Some of these results are doubtful; see the notes after them.", "structure": {"cell": {"a": 7.905, "c": 7.801}, "sites": [["Ni", "2a", 0, 0, 0], ["Ga", "2b", 0, 0, 0.5], ["Ga", "4c", 0, 0.5, 0], ["Ac", "8f", 0.25, 0.25, 0.25], ["O", "4d", 0, 0.5, 0.25], ["O", "4e", 0, 0, 0.2417], ["O", "8i", 0.2537, 0, 0], ["O", "8j", 0.2535, 0.5, 0]], "relaxed_in": "r²SCAN+U (U = 2.4 eV on Ni)", "starting_structure": "a calculated one from the Alexandria database"}, "values": {"refractive_index_at_long_wavelengths": 2.2, "electronic_permittivity": 4.85, "refractive_index_at_589_nm": 2.5, "refractive_index_at_589_nm_by_polarisation": {"across c": 2.44, "along c": 2.62}, "birefringence_at_long_wavelengths": 0.134, "birefringence_at_589_nm": 0.18, "abbe_number": null, "onset_of_direct_absorption_at_1_per_μm_eV": 2.07, "onset_above_band_gap_eV": 0.38, "onset_of_direct_absorption_at_10_per_μm_eV": 2.84, "direct_absorption_at_589_nm_per_μm": 1.7, "efficiency_of_an_ideal_solar_cell_0.5_μm_thick_by_direct_absorption_percent": 14.1}, "ground_state": {"method": "r²SCAN+U", "program": "dft", "energy_above_hull_meV_per_atom": 19, "magnetic_order": "antiferromagnetic"}, "notes_on_the_results": {"notes": ["Every transition is moved up by 1.35 eV, which makes the least direct gap 1.75 eV, as in HSE06. The band gap in HSE06 is 1.69 eV, and without phonons nothing is absorbed between the two. The calculated cell, of 40 atoms, is nearly 8 copies of a smaller one, whose bands it folds together, so the least direct gap here may be an indirect gap of that smaller cell.", "The transition across r²SCAN+U's least direct gap is forbidden or nearly so: its Kane energy 2|p|²/m is under 0.01 eV. The first transition at that point whose mean Kane energy is 1 eV or more lies 2.48 eV higher.", "Direct absorption that is under 1 per μm, but can still matter in a thick piece, begins at the least direct gap of 1.75 eV.", "Up to 9 eV, the mean ε₂, smoothed by 0.1 eV, has 5 peaks, of which the lowest in energy and the most prominent are 0.90 at 2.2 eV, 2.3 at 3.0 eV, 2.8 at 3.5 eV and 1.6 at 5.4 eV.", "Light of 589 nm lies above the direct gap, so the index there is the real part of a complex one, which we haven't tested and which can change fast with the wavelength. The mean index rises by 0.1557 from 656 to 486 nm, for an Abbe number of 9.7, which doesn't count, since the crystal absorbs at or near those wavelengths.", "Sunlight (AM1.5G) offers 22.6 mA/cm² above the band gap of 1.69 eV, of which a film 500 nm thick on a mirror, with no reflection at its front, absorbs 11.1 by direct transitions. With only the radiative loss of a perfect absorber with that gap, a film's efficiency would be 14.1%. That is as uncertain as the absorption near the edge.", "The shift exceeds the gap that it corrects, so the strength of the absorption near the edge is uncertain. Where that absorption is strong, the index is uncertain too, even at long wavelengths. In a magnet one shift for all transitions is crude, and those within an ion's own shell, which colour many such crystals, are missing.", "The remaining notes are on the crystal's structure and ground state.", "The crystal's relaxation began in space group Im-3m with 20 atoms in the primitive cell, and didn't keep that symmetry."]}, "run_times": {"this_property": ["HSE06 single point with band energies (40 atoms, 3×3×3 k-mesh, bands at 3 k-points, spin-polarised): 2.3 min on 32 vCPUs (Intel Xeon).", "r²SCAN+U single point with independent-particle optics, 2 runs (40 atoms, 5×5×5 k-mesh, spin-polarised): 2.1 min (1 k-point for the optics, 152 empty bands) and 65 min (216 empty bands, k·p interpolation between the k-points) on 16 vCPUs (Intel Xeon).", "Together these used 19 vCPU-hours."]}}